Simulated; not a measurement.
{"formula": "K2YbP4O12", "space_group": "I-4", "property": "electric field gradients and quadrupole couplings", "method": {"name": "r²SCAN", "program": "dft", "known_error": "In our tests on 74 crystals, 83 quadrupole couplings of various elements lay typically 10% from the measured ones, and within 25% four times in five, though small ones can be far off."}, "notes": ["The gradients are for atoms at rest. Vzz is the tensor's principal value of largest size. A coupling is the size of eQVzz/h, for the isotope's tabulated quadrupole moment Q (Stone, IAEA, INDC(NDS)-0833, 2021). A site's number counts its element's sites in the structure's order.", "Spin–orbit coupling is left out, which can move the gradients at and beside Yb. In our tests it moved some heavy elements' by next to nothing, and Bi's in Bi₂Se₃ by over half.", "The remaining notes are on the crystal's structure and ground state.", "r²SCAN binds trivalent Yb too weakly, by about 0.6 eV for each Yb atom beyond its usual error, and divalent YbCl₂ by 0.4, in our tests against measurement.", "r²SCAN puts ytterbium's filled 4f states too high, so the real gap may be much wider than r²SCAN's.", "With spin–orbit coupling a gap in r²SCAN is usually too narrow, so it needn't be nearer the real one than the gap without."], "structure": {"cell": {"a": 7.358, "c": 9.914}, "sites": [["K", "4e", 0, 0, 0.1733], ["Yb", "2c", 0, 0.5, 0.25], ["P", "8g", 0.1614, 0.2183, 0.5343], ["O", "8g", 0.0523, 0.8053, 0.5694], ["O", "8g", 0.1104, 0.6923, 0.0409], ["O", "8g", 0.1825, 0.7437, 0.3353]], "relaxed_in": "r²SCAN", "starting_structure": "a guess, made by putting other elements into another crystal's structure, and relaxing or resizing it with learned potentials"}, "values": {"sites": {"K": {"Vzz_1e21_V_per_m2": -2.52, "asymmetry": 0.06, "Vzz_axis": "at right angles to c", "isotope": "39K", "quadrupole_coupling_size_MHz": 3.68, "highest_NQR_line_MHz": 1.84}, "Yb": {"Vzz_1e21_V_per_m2": null}, "P": {"Vzz_1e21_V_per_m2": -8.14, "asymmetry": 0.59}, "O1": {"Vzz_1e21_V_per_m2": 12.7, "asymmetry": 0.47, "isotope": "17O", "quadrupole_coupling_size_MHz": 7.85, "highest_NQR_line_MHz": 2.26}, "O2": {"Vzz_1e21_V_per_m2": 7.72, "asymmetry": 0.2, "isotope": "17O", "quadrupole_coupling_size_MHz": 4.78, "highest_NQR_line_MHz": 1.42}, "O3": {"Vzz_1e21_V_per_m2": 8.24, "asymmetry": 0.12, "isotope": "17O", "quadrupole_coupling_size_MHz": 5.1, "highest_NQR_line_MHz": 1.53}}}, "ground_state": {"method": "r²SCAN", "program": "dft", "energy_above_hull_meV_per_atom": 31, "magnetic_order": "none"}, "notes_on_the_results": {"notes": ["In 10²¹ V/m², Vzz comes out as +3.94 (asymmetry 0.00) at Yb. That isn't given as a value, since the f shell may be partly filled, and this calculation can't be relied on for which of its orbitals are filled.", "Among the atoms of K, Vzz lies along 2 different directions.", "The remaining notes are on the crystal's structure and ground state.", "Spin–orbit coupling takes the ground state's density of states at the Fermi level from 0.00 to 1.08 per eV per atom."]}, "run_times": {"this_property": ["r²SCAN single point with electric field gradients (19 atoms, 144 k-points): 46 s on 4 vCPUs (Intel Xeon)."]}}